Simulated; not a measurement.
{"series": "Guests making the same hops into vacancies of amorphous Ta₅₀C₂₅N₂₅, in which only the guest changes", "guest": "Ru", "host": "amorphous Ta₅₀C₂₅N₂₅", "what": "One Ru atom on a site of Ta, hopping into a vacancy of that site's element beside it. A real glass needn't diffuse by vacancies, which can close up, above all when it's warm.", "method": "Plane-wave PAW DFT in our DFT code, in neutral cells at the host's own lattice, with a Gaussian smearing of 0.1 eV and no vibrational terms. r²SCAN relaxed the atoms to about 0.025 eV/Å, and ran climbing-image elastic bands to 0.06, at the one k-point (¼, ¼, ¼) and without the program's default test that a top has only one unstable direction. Its energies are single points with a search for lower electronic states, on a shifted 2×2×2 mesh, with a smooth cutoff centred on 510 eV, and are extrapolated to no smearing. PBEsol and RPBE have the same structures, scaled to the host's volume in that functional, with no relaxation or search of their own, so a very low barrier can come out negative. They start from r²SCAN's state, or for a foreign guest from V to Ni afresh, with a moment on it.", "search": "The learned potential PET-MAD-S 1.6 tried 24 random vacancies, each with up to three of its nearest like atoms. 22 stayed open at both ends of a hop with a barrier, and each took its easiest such hop. r²SCAN ran 12 of them for the host's own atom, and these are among those that it confirmed. So they aren't a fair sample of all its sites, and probably favour that atom over a guest. A guest starts from that atom's band. The potential also relaxed three bowed paths for it, and r²SCAN ran the lowest that went another way, if that was about as low. Other neighbours' hops, and the vacancy's way back round the guest, weren't tried.", "definitions": "The substitution energy is that of exchanging a host atom for the guest, with both elements as reservoirs. It and the binding count from any lower state to which the host relaxed once its atom was put back (host_settled_by_eV). A vacancy's formation energy is against its own element too. The binding is positive where the guest makes the vacancy cheaper to form. The barrier is the path's top over its start. The activation over the host's own atom is the guest's barrier, less that atom's on the same hop and less the binding. An element's reference is its crystal, relaxed in each functional: hexagonal close-packed Ru; body-centred cubic Ta. A rate is (kT/h) exp(−barrier/kT), with that prefactor assumed, for a guest that is already at the start. It ignores the hop back, and so is no rate of diffusion. Neighbours lie within 0.45 Å of the sum of the two covalent radii. Charges and volumes are Bader's, and are null where the program warned of unstable basins at or beside the guest, and for Be, whose charges proved erratic. Moments are Hirshfeld's, and in a host that is otherwise no magnet a small one on the cell alone may be an artefact. atoms_near lists those within 3.6 Å of the guest, by their x, y and z from it in Å. band is at the one k-point, and gives each image's distance of the guest from its start in Å, and its energy in eV. Of the other bands, an unfinished one was usually stopped as too high, so its top is no saddle, and one to no well ends under 0.05 eV below its top. band's_warnings are the program's own codes. estimated_change_at_a_relaxed_volume_eV comes from the pressures and the bulk modulus, and isn't included in any value.", "lab_check": "This sort of host hasn't been checked. In metallic glasses, changes between guests in the main method's mean activation over the host's own atom missed those in measured activation energies of diffusion by 105% of their size.", "known_errors": "Sites differ, and one guest's barriers in one host scatter by a median 60% of their mean. A missed path leaves a barrier too high. Twice as many bowed paths from another seed moved 48 barriers by a mean of 0.000 eV (0.0% of their mean size). Going from the one k-point to the mesh moved 1309 barriers of voids and vacancies by a mean of 0.05 eV (5% of their mean size), and a 3×3×3 mesh then moved 16 voids' barriers by a mean of 0.02 eV (1% of their mean size). VASP's r²SCAN, on the same structures, differed from 23 barriers by a mean of 0.005 eV (0.5% of their mean size). The test of a top's order left 13 voids' barriers unchanged, 12 of them in metallic glasses. Three more, in trial cells of nitrides, gave no comparison, as the repeat found a lower start. No larger cell was tried.", "the_host": {"cells": "3 periodic cells with no surface, chosen from four or five for a low energy and no strong Bragg peak, though so small a cell can be partly ordered or demixed. Learned potentials quenched them from the melt (NEP89, under 1 GPa, at about 800 K/ps; PET-MAD-S 1.6 at about 400 K/ps), with springs to keep hot anions from pairing. The learned PET-MAD-S 1.6 annealed each briefly and kept whichever of 370 or more local disturbances, swaps of unlike atoms among them, lowered it, and r²SCAN relaxed it to about zero stress. Such a glass can still settle further, and a deposited film can be more porous, less pure or crystalline.", "atoms_in_a_cell": {"C": 28, "N": 28, "Ta": 56}, "in_r²SCAN_without_spin": {"density_g_cm3": 13.26, "one_cell's_rough_bulk_modulus_GPa": 240, "states_at_the_Fermi_level_per_eV_and_atom": 0.29, "mean_Bader_charges_e": {"C": -1.75, "N": -1.7, "Ta": 1.73}}}, "over_the_hops": {"on_Ta_sites": {"substitution_energy_eV": {"count": 4, "mean": {"r²SCAN": 1.21, "PBEsol": 1.33, "RPBE": 1.12}, "r²SCAN's_range": [-0.08, 2.24], "r²SCAN's_standard_error": 0.48, "methods'_agreement_beyond_0.05_eV": {"on_each_member's_sign": {"agree": 3, "disagree": 0, "too_close_to_tell": 1}, "on_each_pair's_order": {"agree": 6, "disagree": 0}}}, "binding_to_the_vacancy_eV": {"count": 4, "mean": {"r²SCAN": -0.65, "PBEsol": -0.51, "RPBE": -0.58}, "r²SCAN's_range": [-0.87, -0.25], "r²SCAN's_standard_error": 0.14, "methods'_agreement_beyond_0.05_eV": {"on_each_member's_sign": {"agree": 4, "disagree": 0}, "on_each_pair's_order": {"agree": 4, "disagree": 2}}}, "barrier_eV": {"count": 4, "mean": {"r²SCAN": 0.82, "PBEsol": 0.96, "RPBE": 0.8}, "r²SCAN's_range": [0.29, 1.05], "r²SCAN's_standard_error": 0.18, "methods'_agreement_beyond_0.05_eV": {"on_each_member's_sign": {"agree": 4, "disagree": 0}, "on_each_pair's_order": {"agree": 4, "disagree": 0, "too_close_to_tell": 2}}}, "activation_over_the_host's_own_atom_eV": {"count": 4, "mean": {"r²SCAN": 0.12, "PBEsol": 0.15, "RPBE": 0.12}, "r²SCAN's_range": [-0.59, 0.64], "r²SCAN's_standard_error": 0.26, "methods'_agreement_beyond_0.05_eV": {"on_each_member's_sign": {"agree": 4, "disagree": 0}, "on_each_pair's_order": {"agree": 6, "disagree": 0}}}}}, "hops": [{"hop": 1, "cell": 1, "between_sites_of": "Ta", "barrier_eV": {"r²SCAN": 0.97, "PBEsol": 1.19, "RPBE": 0.99}, "end_over_start_eV": {"r²SCAN": 0.45, "PBEsol": 0.48, "RPBE": 0.65}, "substitution_energy_eV": {"r²SCAN": -0.08, "PBEsol": 0.05, "RPBE": -0.04}, "binding_to_the_vacancy_eV": {"r²SCAN": -0.71, "PBEsol": -0.66, "RPBE": -0.61}, "activation_over_the_host's_own_atom_eV": {"r²SCAN": 0.14, "PBEsol": 0.28, "RPBE": 0.07}, "barrier_of_the_host's_own_atom_eV": {"r²SCAN": 1.54, "PBEsol": 1.58, "RPBE": 1.54}, "vacancy's_formation_energy_with_no_guest_eV": {"r²SCAN": 2.7, "PBEsol": 3.16, "RPBE": 2.43}, "log10_of_the_hop's_rate_per_s": {"100 °C": {"r²SCAN": -0.3, "PBEsol": -3.2, "RPBE": -0.5, "spread": 2.9}, "400 °C": {"r²SCAN": 5.9, "PBEsol": 4.2, "RPBE": 5.7, "spread": 1.7}}, "in_r²SCAN": {"with_no_vacancy": {"distance_from_the_site_Å": 0.1, "neighbours": {"C": {"count": 3, "shortest_Å": 2.07, "mean_Å": 2.16}, "Ta": {"count": 11, "shortest_Å": 2.7, "mean_Å": 3.08}}, "charge_e": -0.4, "volume_Å³": 17.7, "moment_μB": 0.0}, "at_the_start": {"neighbours": {"C": {"count": 3, "shortest_Å": 2.02, "mean_Å": 2.11}, "Ta": {"count": 9, "shortest_Å": 2.64, "mean_Å": 3.05}}, "charge_e": -0.13, "volume_Å³": 18.0, "moment_μB": 0.0, "atoms_near": "C 0.41 -1.12 -1.63; C 0.88 1.80 0.49; C -1.84 -1.19 0.53; Ta -2.48 0.71 -0.56; Ta -1.57 -0.02 2.38; Ta 0.86 -2.75 -0.48; Ta 0.05 0.52 -2.89; Ta 1.64 0.81 2.36; Ta 0.03 2.90 -1.19; Ta -1.77 -2.18 -1.55; Ta -0.71 2.69 1.63; N -1.66 1.87 -2.09; C -2.64 1.61 1.44; Ta 1.74 -2.16 2.26"}, "at_the_top": {"neighbours": {"C": {"count": 2, "shortest_Å": 2.01, "mean_Å": 2.03}, "Ta": {"count": 8, "shortest_Å": 2.64, "mean_Å": 3.16}}, "charge_e": -0.27, "volume_Å³": 21.6, "moment_μB": 0.0, "atoms_near": "C -1.10 -0.94 -1.39; C -0.13 1.96 0.62; Ta -0.17 -2.62 -0.31; Ta 0.67 0.86 2.50; Ta -0.88 0.55 -2.92; Ta 0.74 -2.09 2.33; C 0.48 1.96 -2.58; Ta -3.24 0.47 -0.57; C -2.98 -1.35 0.66; Ta -0.88 3.01 -1.18; Ta -2.47 -0.08 2.35; N 1.70 -2.93 0.51; N 2.88 -0.33 -1.95; Ta 3.06 -1.69 -0.52"}, "moving_most_across_the_top": "the guest", "at_the_end": {"neighbours": {"C": {"count": 2, "shortest_Å": 2.05, "mean_Å": 2.17}, "N": {"count": 2, "shortest_Å": 2.17, "mean_Å": 2.19}, "Ta": {"count": 7, "shortest_Å": 2.88, "mean_Å": 3.19}}, "charge_e": 0.47, "volume_Å³": 17.4, "moment_μB": 0.0}, "jump_Å": 2.55, "neighbours_left_behind": 8, "other_atoms_that_moved_over_1_Å": [], "band": [[0.0, 0.0], [0.2, 0.31], [0.5, 0.76], [1.0, 0.95], [1.6, 0.65], [1.8, 0.74], [2.0, 0.65], [2.5, 0.46]], "moved_with_spin": false, "rise_in_the_cell's_pressure_from_start_to_top_GPa": 0.36, "estimated_change_at_a_relaxed_volume_eV": {"barrier": 0.01}}}, {"hop": 2, "cell": 2, "between_sites_of": "Ta", "barrier_eV": {"r²SCAN": 0.98, "PBEsol": 0.97, "RPBE": 0.91}, "end_over_start_eV": {"r²SCAN": 0.24, "PBEsol": 0.02, "RPBE": 0.15}, "substitution_energy_eV": {"r²SCAN": 1.46, "PBEsol": 1.62, "RPBE": 1.3}, "binding_to_the_vacancy_eV": {"r²SCAN": -0.77, "PBEsol": -0.84, "RPBE": -0.73}, "activation_over_the_host's_own_atom_eV": {"r²SCAN": 0.64, "PBEsol": 0.7, "RPBE": 0.74}, "barrier_of_the_host's_own_atom_eV": {"r²SCAN": 1.11, "PBEsol": 1.12, "RPBE": 0.91}, "vacancy's_formation_energy_with_no_guest_eV": {"r²SCAN": 2.4, "PBEsol": 2.93, "RPBE": 2.15}, "log10_of_the_hop's_rate_per_s": {"100 °C": {"r²SCAN": -0.3, "PBEsol": -0.2, "RPBE": 0.5, "spread": 0.8}, "400 °C": {"r²SCAN": 5.8, "PBEsol": 5.9, "RPBE": 6.3, "spread": 0.5}}, "in_r²SCAN": {"with_no_vacancy": {"distance_from_the_site_Å": 0.6, "neighbours": {"C": {"count": 3, "shortest_Å": 2.04, "mean_Å": 2.18}, "N": {"count": 1, "shortest_Å": 2.16, "mean_Å": 2.16}, "Ta": {"count": 6, "shortest_Å": 2.71, "mean_Å": 2.82}}, "charge_e": 0.14, "volume_Å³": 14.8, "moment_μB": 0.0}, "at_the_start": {"neighbours": {"C": {"count": 2, "shortest_Å": 2.08, "mean_Å": 2.11}, "N": {"count": 2, "shortest_Å": 2.15, "mean_Å": 2.33}, "Ta": {"count": 7, "shortest_Å": 2.61, "mean_Å": 3.07}}, "charge_e": 0.25, "volume_Å³": 16.6, "moment_μB": 0.0, "atoms_near": "C 0.65 1.08 -1.65; C 1.03 1.13 1.49; N -1.61 -1.09 -0.92; N -1.43 -1.19 1.68; Ta -1.28 0.83 2.12; Ta -2.21 0.99 -1.13; Ta 0.47 2.75 0.03; C 1.51 -1.80 -1.87; Ta -0.26 -2.80 -1.10; Ta 0.23 -0.58 -3.10; C 0.85 -3.04 0.69; C 1.55 2.21 -1.84; C -1.42 2.97 -1.23; Ta 1.99 -0.01 2.99"}, "at_the_top": {"neighbours": {"C": {"count": 3, "shortest_Å": 2.03, "mean_Å": 2.11}, "Ta": {"count": 7, "shortest_Å": 2.8, "mean_Å": 3.3}}, "charge_e": 0.55, "volume_Å³": 18.7, "moment_μB": 1.0, "cell's_moment_μB": 1.0, "moment's_size_in_each_method_μB": {"r²SCAN": 1.0, "PBEsol": 0.0, "RPBE": 0.4}, "atoms_near": "C -0.46 1.22 -1.56; C -0.67 1.01 1.68; C -0.08 -1.62 -1.50; Ta -1.09 2.56 0.27; C 0.13 2.53 -1.60; C 2.54 0.04 -1.80; Ta -1.34 -0.49 -2.78; C 2.21 -2.06 0.83; Ta 0.38 0.00 3.22; C -0.76 -3.06 0.90; N -3.15 -0.93 -0.83; Ta 1.05 -3.18 -0.61; Ta -1.86 -2.74 -0.86; Ta 1.39 -1.18 -3.04; Ta 0.68 -2.68 2.28"}, "moving_most_across_the_top": "the guest", "at_the_end": {"neighbours": {"C": {"count": 3, "shortest_Å": 1.96, "mean_Å": 2.07}, "Ta": {"count": 7, "shortest_Å": 2.9, "mean_Å": 3.24}}, "charge_e": 0.53, "volume_Å³": 17.5, "moment_μB": 0.0}, "jump_Å": 2.59, "neighbours_left_behind": 8, "other_atoms_that_moved_over_1_Å": [], "band": [[0.0, 0.0], [0.3, 0.15], [0.7, 0.19], [1.0, 0.31], [1.6, 0.94], [2.6, 0.17], [2.6, 0.12]], "other_bands'_tops_eV": ["0.94"], "moved_with_spin": false, "rise_in_the_cell's_pressure_from_start_to_top_GPa": -0.47, "estimated_change_at_a_relaxed_volume_eV": {"barrier": 0.0}}}, {"hop": 3, "cell": 2, "between_sites_of": "Ta", "doubts": ["Some of these results are doubtful; see the notes after them."], "barrier_eV": {"r²SCAN": 1.05, "PBEsol": 1.23, "RPBE": 1.1}, "end_over_start_eV": {"r²SCAN": 0.91, "PBEsol": 0.88, "RPBE": 0.9}, "substitution_energy_eV": {"r²SCAN": 1.22, "PBEsol": 1.24, "RPBE": 1.11}, "binding_to_the_vacancy_eV": {"r²SCAN": -0.25, "PBEsol": -0.1, "RPBE": -0.2}, "activation_over_the_host's_own_atom_eV": {"r²SCAN": 0.31, "PBEsol": 0.5, "RPBE": 0.35}, "barrier_of_the_host's_own_atom_eV": {"r²SCAN": 0.99, "PBEsol": 0.83, "RPBE": 0.94}, "vacancy's_formation_energy_with_no_guest_eV": {"r²SCAN": 2.45, "PBEsol": 3.0, "RPBE": 2.22}, "log10_of_the_hop's_rate_per_s": {"100 °C": {"r²SCAN": -1.3, "PBEsol": -3.7, "RPBE": -2.0, "spread": 2.4}, "400 °C": {"r²SCAN": 5.3, "PBEsol": 3.9, "RPBE": 4.9, "spread": 1.4}}, "in_r²SCAN": {"with_no_vacancy": {"distance_from_the_site_Å": 0.3, "neighbours": {"C": {"count": 3, "shortest_Å": 1.98, "mean_Å": 2.17}, "N": {"count": 1, "shortest_Å": 2.14, "mean_Å": 2.14}, "Ta": {"count": 11, "shortest_Å": 2.58, "mean_Å": 3.13}}, "charge_e": 0.1, "volume_Å³": 16.0, "moment_μB": 0.0}, "at_the_start": {"neighbours": {"C": {"count": 3, "shortest_Å": 2.0, "mean_Å": 2.16}, "N": {"count": 1, "shortest_Å": 2.1, "mean_Å": 2.1}, "Ta": {"count": 10, "shortest_Å": 2.83, "mean_Å": 3.18}}, "charge_e": 0.31, "volume_Å³": 17.4, "moment_μB": 0.0, "atoms_near": "C -1.35 -0.32 -1.44; N 1.25 0.51 1.62; C -1.43 0.37 1.59; C 1.63 0.54 -1.52; Ta -2.77 -0.57 0.18; Ta 2.52 1.55 0.18; Ta 0.53 -0.69 -2.90; Ta 2.66 -1.29 -0.81; Ta -0.16 -0.63 3.00; Ta -1.08 -2.62 -1.57; C 1.12 -2.57 -1.65; Ta 2.44 -1.08 1.97; Ta 0.78 2.40 -2.29; Ta 0.73 -3.30 0.49; Ta -1.98 2.08 -1.89; C -2.81 0.83 1.99"}, "at_the_top": {"neighbours": {"C": {"count": 3, "shortest_Å": 2.06, "mean_Å": 2.13}, "N": {"count": 1, "shortest_Å": 2.37, "mean_Å": 2.37}, "Ta": {"count": 7, "shortest_Å": 2.66, "mean_Å": 3.14}}, "charge_e": 0.45, "volume_Å³": 15.8, "moment_μB": 0.6, "cell's_moment_μB": 0.8, "moment's_size_in_each_method_μB": {"r²SCAN": 0.6, "PBEsol": 0.0, "RPBE": 0.3}, "atoms_near": "C -1.00 -0.95 1.53; C -0.49 1.98 -0.59; C -0.79 -1.47 -1.42; N 1.67 -0.93 1.42; Ta -1.50 0.69 -2.09; Ta -2.23 -1.91 0.06; C 2.23 -0.78 -1.74; Ta 2.94 0.14 0.05; Ta 1.29 1.09 -2.50; N -3.11 -0.01 -0.58; C -2.41 -0.69 2.00; C 2.36 1.71 1.64; Ta -1.13 0.61 3.08; N -0.60 2.46 2.43; Ta -2.91 1.99 0.07; Ta 0.29 -1.99 2.91"}, "moving_most_across_the_top": "the guest", "at_the_end": {"neighbours": {"C": {"count": 3, "shortest_Å": 2.13, "mean_Å": 2.16}, "N": {"count": 1, "shortest_Å": 2.16, "mean_Å": 2.16}, "Ta": {"count": 9, "shortest_Å": 2.77, "mean_Å": 3.13}}, "charge_e": 0.34, "volume_Å³": 15.8, "moment_μB": 0.0}, "jump_Å": 2.4, "neighbours_left_behind": 8, "other_atoms_that_moved_over_1_Å": [], "band": [[0.0, 0.0], [0.5, 0.04], [0.9, 0.38], [1.5, 1.02], [1.8, 1.0], [2.1, 0.99], [2.4, 0.98]], "band's_warnings": ["neb_end_point"], "moved_with_spin": false, "rise_in_the_cell's_pressure_from_start_to_top_GPa": 0.23, "estimated_change_at_a_relaxed_volume_eV": {"barrier": 0.02}}, "notes_on_the_results": {"doubts": ["The end lies under 0.05 eV below the top, on the band or in the single points, so the guest may fall straight back."]}}, {"hop": 4, "cell": 3, "between_sites_of": "Ta", "barrier_eV": {"r²SCAN": 0.29, "PBEsol": 0.47, "RPBE": 0.17}, "end_over_start_eV": {"r²SCAN": -1.6, "PBEsol": -1.31, "RPBE": -1.62}, "substitution_energy_eV": {"r²SCAN": 2.24, "PBEsol": 2.43, "RPBE": 2.11}, "binding_to_the_vacancy_eV": {"r²SCAN": -0.87, "PBEsol": -0.45, "RPBE": -0.77}, "activation_over_the_host's_own_atom_eV": {"r²SCAN": -0.59, "PBEsol": -0.87, "RPBE": -0.66}, "barrier_of_the_host's_own_atom_eV": {"r²SCAN": 1.76, "PBEsol": 1.78, "RPBE": 1.61}, "vacancy's_formation_energy_with_no_guest_eV": {"PBEsol": 3.62, "RPBE": 2.88}, "log10_of_the_hop's_rate_per_s": {"100 °C": {"r²SCAN": 9.0, "PBEsol": 6.6, "RPBE": 10.6, "spread": 4.0}, "400 °C": {"r²SCAN": 11.0, "PBEsol": 9.7, "RPBE": 11.9, "spread": 2.2}}, "in_r²SCAN": {"with_no_vacancy": {"distance_from_the_site_Å": 0.6, "neighbours": {"N": {"count": 4, "shortest_Å": 2.03, "mean_Å": 2.19}, "Ta": {"count": 7, "shortest_Å": 2.61, "mean_Å": 2.94}}, "charge_e": 0.1, "volume_Å³": 16.4, "moment_μB": 0.0}, "at_the_start": {"neighbours": {"C": {"count": 1, "shortest_Å": 2.23, "mean_Å": 2.23}, "N": {"count": 4, "shortest_Å": 2.04, "mean_Å": 2.16}, "Ta": {"count": 7, "shortest_Å": 2.65, "mean_Å": 3.12}}, "charge_e": 0.67, "volume_Å³": 15.1, "moment_μB": 0.0, "atoms_near": "N 1.58 -0.52 1.19; N -0.99 -1.72 0.59; N -0.50 1.48 -1.44; C -1.49 0.94 1.36; N 1.19 -1.50 -1.44; Ta -0.53 2.56 0.41; Ta 2.96 -0.40 -0.29; Ta -0.57 -2.70 -1.21; Ta -2.85 -1.06 0.20; N -2.28 -1.18 -1.83; Ta 1.50 2.15 -1.92; Ta -1.15 0.44 -3.16; Ta 1.62 -2.40 2.01"}, "at_the_top": {"neighbours": {"C": {"count": 1, "shortest_Å": 1.98, "mean_Å": 1.98}, "N": {"count": 2, "shortest_Å": 1.91, "mean_Å": 1.98}, "Ta": {"count": 6, "shortest_Å": 2.56, "mean_Å": 3.2}}, "charge_e": 0.68, "volume_Å³": 16.6, "moment_μB": 0.0, "atoms_near": "N 1.70 -0.72 0.51; C -1.47 0.93 0.94; N -1.09 -1.74 -0.10; Ta -0.48 2.50 -0.31; N -0.47 1.47 -2.15; N 1.29 -1.68 -2.18; Ta 3.01 -0.53 -1.03; Ta -2.99 -1.27 -0.54; Ta -0.51 -2.75 -1.84; Ta 1.67 -2.61 1.36; Ta 2.68 0.09 2.11; N -2.11 -1.19 -2.56"}, "moving_most_across_the_top": "the guest", "at_the_end": {"neighbours": {"C": {"count": 2, "shortest_Å": 2.01, "mean_Å": 2.1}, "N": {"count": 1, "shortest_Å": 2.12, "mean_Å": 2.12}, "Ta": {"count": 8, "shortest_Å": 2.78, "mean_Å": 2.99}}, "charge_e": -0.03, "volume_Å³": 16.8, "moment_μB": 0.0}, "jump_Å": 2.54, "neighbours_left_behind": 8, "other_atoms_that_moved_over_1_Å": [], "band": [[0.0, 0.0], [0.7, 0.27], [1.6, -0.83], [2.0, -1.12], [2.5, -1.61], [2.1, -1.13], [2.5, -1.68]], "moved_with_spin": false, "rise_in_the_cell's_pressure_from_start_to_top_GPa": 1.25, "estimated_change_at_a_relaxed_volume_eV": {"barrier": 0.03}}}], "run_times": ["r²SCAN relaxations and elastic bands in our DFT code, for a hop into a vacancy, 8 runs (111 atoms): 32 to 86 s each on one H200.", "searches for lower electronic states, and single points in r²SCAN, PBEsol and RPBE, in our DFT code, 11 runs (111 to 112 atoms): 37 to 145 s each on one H200.", "a search for paths on the learned potential PET-MAD-S 1.6, 4 runs (111 atoms): 592 to 770 s each on 4 vCPUs (AMD EPYC).", "r²SCAN relaxations in our DFT code, of a guest on the host's site, 4 runs (112 atoms): 201 to 411 s each on 8 vCPUs (AMD EPYC).", "searches for lower electronic states, and single points in r²SCAN, PBEsol and RPBE, in our DFT code, 3 runs (112 atoms): 1,033 to 1,257 s each on 16 vCPUs (AMD EPYC).", "r²SCAN relaxation of an element's crystal in our DFT code, 2 runs (1 to 2 atoms): 11 to 12 s each on 8 vCPUs (AMD EPYC).", "PBEsol relaxation of an element's crystal in our DFT code, 2 runs (1 to 2 atoms): 8 to 9 s each on 8 vCPUs (AMD EPYC).", "RPBE relaxation of an element's crystal in our DFT code, 2 runs (1 to 2 atoms): 8 to 9 s each on 8 vCPUs (AMD EPYC).", "searches for lower electronic states, and single points in r²SCAN, PBEsol and RPBE, in our DFT code (112 atoms): 44 s on one H100."]}